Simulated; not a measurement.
{"series": "Quadrupole couplings: oxygen vacancies in amorphous In–Zn oxides", "what_changes": "Zn's share of the cations, and the rate of cooling where the members' names differ in it", "about": "These values are gathered from the members' own records, and the series may have further members that aren't given here. A pair of members is compared in the methods that have both. The methods disagree on it if two put it in opposite orders, each by more than any stated margin, and it's otherwise too close to tell if one is within that margin. Signs are counted likewise. A percentage is null where the mean size is within the margin. Agreement between methods doesn't show that they're right.", "quantities": [{"quantity": "the mean over a film of the size of ¹¹⁵In's C_Q at a metal with a share of the trapped electrons at charge 0, in MHz", "methods_and_checks": ["Plane-wave PAW DFT in VASP 6.6.1, with the potentials In_d, Ga_d_GW, Zn, O and H, at 450 eV, in a periodic amorphous cell of about 72 metal atoms, made self-consistent at the one k-point (¼, ¼, ¼). Each run begins with a rough one in PBEsol, which in a charged cell gives a BRMIX warning, as it starts from neutral atoms. Every run is a single point at a structure that r²SCAN relaxed in our DFT code, in a cell that a learned potential had quenched. A defect's structure is a minimum from a search about one site. It needn't be the lowest there, nor its charge the stable one. The cell has one defect for about 100 O, and a uniform background cancels any charge. Its O are matched to the perfect film's by the least movement, which also names any vacant site, and a distance from the defect is from the nearest of that site and its H. r²SCAN and LAK are meta-GGAs, and HSE06 is a screened hybrid. A quadrupole coupling, as NMR sees it, is C_Q = eQV_zz/h, where V_zz is the largest principal value in size of the electric field gradient at the nucleus, with the atoms at rest and no spin. η is that tensor's asymmetry, from 0 to 1, and near 1 the sign of C_Q means little. Q is 2.85783 for ²H, −25.58 for ¹⁷O, 772 for ¹¹⁵In, 107 for ⁷¹Ga and 122 for ⁶⁷Zn, in mb (Pyykkö, Mol. Phys. 116, 1328, 2018), the last good to 8%. The cores are frozen, so their polarisation is left out. The atoms described are any H, any hydroxyl's O, the nearest metal to any H on metal and, where electrons are trapped, the nearby metal or pair of metals whose spheres gain most s electrons in r²SCAN. Beside an H, those must also match the metals that hold the electrons in our DFT code. If that leaves no O or no metal, the most changed one is added, which is that within 4 Å whose 1s level the defect moves most, up or down. In, Ga and Zn count as bonded to O within 2.65, 2.35 and 2.5 Å, and to H within 2.45, 2.2 and 2.25, and H to O within 1.3. Against PySCF's r²SCAN with all electrons in 11 small molecules, the gradients at In, Ga and Zn were on average 10 to 12% too small with the usual potentials, and 2 to 4% with semicore ones, which free the next s and p shells. With either they were about 4% too small at O, and 3% too large at H. In four cells of amorphous InGaZnO₄, semicore potentials raised In's by 10%, Ga's by 9% and Zn's by 4%. No value here is corrected for that. In five defects' cells with the usual potentials, a cutoff of 600 eV or four k-points moved an element's in r²SCAN by under 1% on average. No larger cell was tried, and no second code has repeated a film. Against seven measured couplings of Zn, Ga and O in crystalline oxides and hydroxides, r²SCAN's median miss was 20%, which misses our bar of 15%, LAK's 20% and HSE06's 18%. r²SCAN's were 20 to 26% too small at three Ga, 43% at the one Zn, and up to 17% too large at three O. With semicore potentials, which we tried afterwards, its median miss was 18%. We found none at In or H, or in a film. Sites with no such form, which can be most of them, give no value. Two sites that lead to one form count once, and a quantity is over those that have it in all its methods. The methods share their atoms, so they can agree on a difference that is only the sample's scatter."], "members": [{"member": "In:Ga:Zn = 1:0:0, cooled at 30 K/ps", "note": "Over 36 values, with a standard error of about 14. In 24, the form is shallow in r²SCAN, and may ionise in a larger cell. In 8, the form relaxes to another structure in HSE06. In 5, the form leaves a lasting rearrangement of the film.", "LAK": 210.0, "HSE06": 219.0}, {"member": "In:Ga:Zn = 5:0:1, cooled at 30 K/ps", "note": "Over 32 values, with a standard error of about 14. In 4, the form relaxes to another structure in HSE06. In 18, the form is shallow in r²SCAN, and may ionise in a larger cell. In 4, the form leaves a lasting rearrangement of the film.", "r²SCAN": 208.0, "LAK": 214.0, "HSE06": 222.0}, {"member": "In:Ga:Zn = 2:0:1, cooled at 30 K/ps", "note": "Over 33 values, with a standard error of about 14. In 13, the form is shallow in r²SCAN, and may ionise in a larger cell. In 9, the form leaves a lasting rearrangement of the film. In 4, the form relaxes to another structure in HSE06.", "r²SCAN": 213.0, "LAK": 221.0, "HSE06": 228.0}, {"member": "In:Ga:Zn = 1:0:1, cooled at 10 K/ps", "note": "Over 26 values, with a standard error of about 17. In 5, the form is shallow in r²SCAN, and may ionise in a larger cell. In 1, the form leaves a lasting rearrangement of the film. In 1, the form relaxes to another structure in HSE06.", "r²SCAN": 227.0, "LAK": 237.0, "HSE06": 243.0}, {"member": "In:Ga:Zn = 1:0:2, cooled at 10 K/ps", "note": "Over 21 values, with a standard error of about 23. In 8, the form is shallow in r²SCAN, and may ionise in a larger cell. In 5, the form leaves a lasting rearrangement of the film. In 2, the form relaxes to another structure in HSE06. In 1, the form lies over another that a wider search found at its site.", "r²SCAN": 232.0, "LAK": 242.0, "HSE06": 250.0}, {"member": "In:Ga:Zn = 1:0:3, cooled at 30 K/ps", "note": "Over 22 values, with a standard error of about 11. In 15, the form is shallow in r²SCAN, and may ionise in a larger cell. In 5, the form leaves a lasting rearrangement of the film.", "r²SCAN": 210.0, "LAK": 219.0, "HSE06": 227.0}, {"member": "In:Ga:Zn = 1:0:5, cooled at 30 K/ps", "note": "Over 11 values, with a standard error of about 31. In 4, the form is shallow in r²SCAN, and may ionise in a larger cell. In 2, the form leaves a lasting rearrangement of the film."}]}, {"quantity": "the mean over a film of the size of ¹¹⁵In's C_Q at the most changed metal within 4 Å at charge +2, in MHz", "methods_and_checks": ["Plane-wave PAW DFT in VASP 6.6.1, with the potentials In_d, Ga_d_GW, Zn, O and H, at 450 eV, in a periodic amorphous cell of about 72 metal atoms, made self-consistent at the one k-point (¼, ¼, ¼). Each run begins with a rough one in PBEsol, which in a charged cell gives a BRMIX warning, as it starts from neutral atoms. Every run is a single point at a structure that r²SCAN relaxed in our DFT code, in a cell that a learned potential had quenched. A defect's structure is a minimum from a search about one site. It needn't be the lowest there, nor its charge the stable one. The cell has one defect for about 100 O, and a uniform background cancels any charge. Its O are matched to the perfect film's by the least movement, which also names any vacant site, and a distance from the defect is from the nearest of that site and its H. r²SCAN and LAK are meta-GGAs, and HSE06 is a screened hybrid. A quadrupole coupling, as NMR sees it, is C_Q = eQV_zz/h, where V_zz is the largest principal value in size of the electric field gradient at the nucleus, with the atoms at rest and no spin. η is that tensor's asymmetry, from 0 to 1, and near 1 the sign of C_Q means little. Q is 2.85783 for ²H, −25.58 for ¹⁷O, 772 for ¹¹⁵In, 107 for ⁷¹Ga and 122 for ⁶⁷Zn, in mb (Pyykkö, Mol. Phys. 116, 1328, 2018), the last good to 8%. The cores are frozen, so their polarisation is left out. The atoms described are any H, any hydroxyl's O, the nearest metal to any H on metal and, where electrons are trapped, the nearby metal or pair of metals whose spheres gain most s electrons in r²SCAN. Beside an H, those must also match the metals that hold the electrons in our DFT code. If that leaves no O or no metal, the most changed one is added, which is that within 4 Å whose 1s level the defect moves most, up or down. In, Ga and Zn count as bonded to O within 2.65, 2.35 and 2.5 Å, and to H within 2.45, 2.2 and 2.25, and H to O within 1.3. Against PySCF's r²SCAN with all electrons in 11 small molecules, the gradients at In, Ga and Zn were on average 10 to 12% too small with the usual potentials, and 2 to 4% with semicore ones, which free the next s and p shells. With either they were about 4% too small at O, and 3% too large at H. In four cells of amorphous InGaZnO₄, semicore potentials raised In's by 10%, Ga's by 9% and Zn's by 4%. No value here is corrected for that. In five defects' cells with the usual potentials, a cutoff of 600 eV or four k-points moved an element's in r²SCAN by under 1% on average. No larger cell was tried, and no second code has repeated a film. Against seven measured couplings of Zn, Ga and O in crystalline oxides and hydroxides, r²SCAN's median miss was 20%, which misses our bar of 15%, LAK's 20% and HSE06's 18%. r²SCAN's were 20 to 26% too small at three Ga, 43% at the one Zn, and up to 17% too large at three O. With semicore potentials, which we tried afterwards, its median miss was 18%. We found none at In or H, or in a film. Sites with no such form, which can be most of them, give no value. Two sites that lead to one form count once, and a quantity is over those that have it in all its methods. The methods share their atoms, so they can agree on a difference that is only the sample's scatter."], "members": [{"member": "In:Ga:Zn = 1:0:0, cooled at 30 K/ps", "note": "Over 29 values, with a standard error of about 14. In 10, the form leaves a lasting rearrangement of the film. In 1, the form relaxes to another structure in HSE06. In 2, the form lies over another that a wider search found at its site.", "r²SCAN": 258.0, "LAK": 254.0, "HSE06": 273.0}, {"member": "In:Ga:Zn = 5:0:1, cooled at 30 K/ps", "note": "Over 28 values, with a standard error of about 18. In 7, the form lies over another that a wider search found at its site. In 6, the form leaves a lasting rearrangement of the film. In 1, the form relaxes to another structure in HSE06.", "r²SCAN": 257.0, "LAK": 254.0, "HSE06": 273.0}, {"member": "In:Ga:Zn = 2:0:1, cooled at 30 K/ps", "note": "Over 24 values, with a standard error of about 15. In 5, the form lies over another that a wider search found at its site. In 9, the form leaves a lasting rearrangement of the film. In 1, the form relaxes to another structure in HSE06.", "r²SCAN": 250.0, "LAK": 247.0, "HSE06": 265.0}, {"member": "In:Ga:Zn = 1:0:1, cooled at 10 K/ps", "note": "Over 15 values, with a standard error of about 19. In 5, the form leaves a lasting rearrangement of the film. In 5, the form lies over another that a wider search found at its site. In 3, the form relaxes to another structure in HSE06.", "r²SCAN": 271.0, "LAK": 268.0, "HSE06": 288.0}, {"member": "In:Ga:Zn = 1:0:2, cooled at 10 K/ps", "note": "Over 9 values, with a standard error of about 23. In 3, the form leaves a lasting rearrangement of the film. In 1, the form relaxes to another structure in HSE06. In 1, the form lies over another that a wider search found at its site.", "r²SCAN": 246.0, "LAK": 244.0, "HSE06": 260.0}], "agreement": {"margin": 32.0, "all methods": {"on_each_member's_sign": {"agree": 5, "disagree": 0}, "on_each_pair's_order": {"agree": 0, "disagree": 0, "too_close_to_tell": 10}}, "LAK against r²SCAN": {"on_each_member's_sign": {"agree": 5, "disagree": 0}, "on_each_pair's_order": {"agree": 0, "disagree": 0, "too_close_to_tell": 10}, "mean_difference": -3.0, "mean_absolute_difference_as_percent_of_the_mean_size": 1.2, "mean_absolute_difference_in_changes_between_members_as_percent_of_their_mean_size": null}, "HSE06 against r²SCAN": {"on_each_member's_sign": {"agree": 5, "disagree": 0}, "on_each_pair's_order": {"agree": 0, "disagree": 0, "too_close_to_tell": 10}, "mean_difference": 15.4, "mean_absolute_difference_as_percent_of_the_mean_size": 6.0, "mean_absolute_difference_in_changes_between_members_as_percent_of_their_mean_size": null}}}, {"quantity": "the mean over a film of the size of ¹⁷O's C_Q at the most changed O within 4 Å at charge +2, in MHz", "methods_and_checks": ["Plane-wave PAW DFT in VASP 6.6.1, with the potentials In_d, Ga_d_GW, Zn, O and H, at 450 eV, in a periodic amorphous cell of about 72 metal atoms, made self-consistent at the one k-point (¼, ¼, ¼). Each run begins with a rough one in PBEsol, which in a charged cell gives a BRMIX warning, as it starts from neutral atoms. Every run is a single point at a structure that r²SCAN relaxed in our DFT code, in a cell that a learned potential had quenched. A defect's structure is a minimum from a search about one site. It needn't be the lowest there, nor its charge the stable one. The cell has one defect for about 100 O, and a uniform background cancels any charge. Its O are matched to the perfect film's by the least movement, which also names any vacant site, and a distance from the defect is from the nearest of that site and its H. r²SCAN and LAK are meta-GGAs, and HSE06 is a screened hybrid. A quadrupole coupling, as NMR sees it, is C_Q = eQV_zz/h, where V_zz is the largest principal value in size of the electric field gradient at the nucleus, with the atoms at rest and no spin. η is that tensor's asymmetry, from 0 to 1, and near 1 the sign of C_Q means little. Q is 2.85783 for ²H, −25.58 for ¹⁷O, 772 for ¹¹⁵In, 107 for ⁷¹Ga and 122 for ⁶⁷Zn, in mb (Pyykkö, Mol. Phys. 116, 1328, 2018), the last good to 8%. The cores are frozen, so their polarisation is left out. The atoms described are any H, any hydroxyl's O, the nearest metal to any H on metal and, where electrons are trapped, the nearby metal or pair of metals whose spheres gain most s electrons in r²SCAN. Beside an H, those must also match the metals that hold the electrons in our DFT code. If that leaves no O or no metal, the most changed one is added, which is that within 4 Å whose 1s level the defect moves most, up or down. In, Ga and Zn count as bonded to O within 2.65, 2.35 and 2.5 Å, and to H within 2.45, 2.2 and 2.25, and H to O within 1.3. Against PySCF's r²SCAN with all electrons in 11 small molecules, the gradients at In, Ga and Zn were on average 10 to 12% too small with the usual potentials, and 2 to 4% with semicore ones, which free the next s and p shells. With either they were about 4% too small at O, and 3% too large at H. In four cells of amorphous InGaZnO₄, semicore potentials raised In's by 10%, Ga's by 9% and Zn's by 4%. No value here is corrected for that. In five defects' cells with the usual potentials, a cutoff of 600 eV or four k-points moved an element's in r²SCAN by under 1% on average. No larger cell was tried, and no second code has repeated a film. Against seven measured couplings of Zn, Ga and O in crystalline oxides and hydroxides, r²SCAN's median miss was 20%, which misses our bar of 15%, LAK's 20% and HSE06's 18%. r²SCAN's were 20 to 26% too small at three Ga, 43% at the one Zn, and up to 17% too large at three O. With semicore potentials, which we tried afterwards, its median miss was 18%. We found none at In or H, or in a film. Sites with no such form, which can be most of them, give no value. Two sites that lead to one form count once, and a quantity is over those that have it in all its methods. The methods share their atoms, so they can agree on a difference that is only the sample's scatter."], "members": [{"member": "In:Ga:Zn = 1:0:0, cooled at 30 K/ps", "note": "Over 29 values, with a standard error of about 0.30. In 10, the form leaves a lasting rearrangement of the film. In 1, the form relaxes to another structure in HSE06. In 2, the form lies over another that a wider search found at its site.", "r²SCAN": 3.81, "LAK": 3.53, "HSE06": 4.02}, {"member": "In:Ga:Zn = 5:0:1, cooled at 30 K/ps", "note": "Over 34 values, with a standard error of about 0.23. In 8, the form lies over another that a wider search found at its site. In 7, the form leaves a lasting rearrangement of the film. In 1, the form relaxes to another structure in HSE06.", "r²SCAN": 3.2, "LAK": 3.01, "HSE06": 3.37}, {"member": "In:Ga:Zn = 2:0:1, cooled at 30 K/ps", "note": "Over 35 values, with a standard error of about 0.21. In 11, the form lies over another that a wider search found at its site. In 13, the form leaves a lasting rearrangement of the film. In 1, the form relaxes to another structure in HSE06.", "r²SCAN": 3.15, "LAK": 2.94, "HSE06": 3.31}, {"member": "In:Ga:Zn = 1:0:1, cooled at 10 K/ps", "note": "Over 32 values, with a standard error of about 0.23. In 11, the form leaves a lasting rearrangement of the film. In 6, the form lies over another that a wider search found at its site. In 3, the form relaxes to another structure in HSE06.", "r²SCAN": 3.15, "LAK": 2.97, "HSE06": 3.32}, {"member": "In:Ga:Zn = 1:0:2, cooled at 10 K/ps", "note": "Over 31 values, with a standard error of about 0.21. In 13, the form leaves a lasting rearrangement of the film. In 1, the form relaxes to another structure in HSE06. In 5, the form lies over another that a wider search found at its site.", "r²SCAN": 3.15, "LAK": 2.99, "HSE06": 3.29}, {"member": "In:Ga:Zn = 1:0:3, cooled at 30 K/ps", "note": "Over 34 values, with a standard error of about 0.14. In 11, the form leaves a lasting rearrangement of the film. In 8, the form lies over another that a wider search found at its site.", "r²SCAN": 2.71, "LAK": 2.57, "HSE06": 2.83}, {"member": "In:Ga:Zn = 1:0:5, cooled at 30 K/ps", "note": "Over 25 values, with a standard error of about 0.21. In 9, the form leaves a lasting rearrangement of the film. In 2, the form lies over another that a wider search found at its site. In 1, the form relaxes to another structure in HSE06.", "r²SCAN": 2.53, "LAK": 2.42, "HSE06": 2.63}], "agreement": {"margin": 0.42, "all methods": {"on_each_member's_sign": {"agree": 7, "disagree": 0}, "on_each_pair's_order": {"agree": 11, "disagree": 0, "too_close_to_tell": 10}}, "LAK against r²SCAN": {"on_each_member's_sign": {"agree": 7, "disagree": 0}, "on_each_pair's_order": {"agree": 11, "disagree": 0, "too_close_to_tell": 10}, "mean_difference": -0.181, "mean_absolute_difference_as_percent_of_the_mean_size": 5.9, "mean_absolute_difference_in_changes_between_members_as_percent_of_their_mean_size": 14.1}, "HSE06 against r²SCAN": {"on_each_member's_sign": {"agree": 7, "disagree": 0}, "on_each_pair's_order": {"agree": 14, "disagree": 0, "too_close_to_tell": 7}, "mean_difference": 0.153, "mean_absolute_difference_as_percent_of_the_mean_size": 4.9, "mean_absolute_difference_in_changes_between_members_as_percent_of_their_mean_size": 9.5}}}, {"quantity": "the mean over a film of the size of ¹⁷O's C_Q at the most changed O within 4 Å at charge 0, in MHz", "methods_and_checks": ["Plane-wave PAW DFT in VASP 6.6.1, with the potentials In_d, Ga_d_GW, Zn, O and H, at 450 eV, in a periodic amorphous cell of about 72 metal atoms, made self-consistent at the one k-point (¼, ¼, ¼). Each run begins with a rough one in PBEsol, which in a charged cell gives a BRMIX warning, as it starts from neutral atoms. Every run is a single point at a structure that r²SCAN relaxed in our DFT code, in a cell that a learned potential had quenched. A defect's structure is a minimum from a search about one site. It needn't be the lowest there, nor its charge the stable one. The cell has one defect for about 100 O, and a uniform background cancels any charge. Its O are matched to the perfect film's by the least movement, which also names any vacant site, and a distance from the defect is from the nearest of that site and its H. r²SCAN and LAK are meta-GGAs, and HSE06 is a screened hybrid. A quadrupole coupling, as NMR sees it, is C_Q = eQV_zz/h, where V_zz is the largest principal value in size of the electric field gradient at the nucleus, with the atoms at rest and no spin. η is that tensor's asymmetry, from 0 to 1, and near 1 the sign of C_Q means little. Q is 2.85783 for ²H, −25.58 for ¹⁷O, 772 for ¹¹⁵In, 107 for ⁷¹Ga and 122 for ⁶⁷Zn, in mb (Pyykkö, Mol. Phys. 116, 1328, 2018), the last good to 8%. The cores are frozen, so their polarisation is left out. The atoms described are any H, any hydroxyl's O, the nearest metal to any H on metal and, where electrons are trapped, the nearby metal or pair of metals whose spheres gain most s electrons in r²SCAN. Beside an H, those must also match the metals that hold the electrons in our DFT code. If that leaves no O or no metal, the most changed one is added, which is that within 4 Å whose 1s level the defect moves most, up or down. In, Ga and Zn count as bonded to O within 2.65, 2.35 and 2.5 Å, and to H within 2.45, 2.2 and 2.25, and H to O within 1.3. Against PySCF's r²SCAN with all electrons in 11 small molecules, the gradients at In, Ga and Zn were on average 10 to 12% too small with the usual potentials, and 2 to 4% with semicore ones, which free the next s and p shells. With either they were about 4% too small at O, and 3% too large at H. In four cells of amorphous InGaZnO₄, semicore potentials raised In's by 10%, Ga's by 9% and Zn's by 4%. No value here is corrected for that. In five defects' cells with the usual potentials, a cutoff of 600 eV or four k-points moved an element's in r²SCAN by under 1% on average. No larger cell was tried, and no second code has repeated a film. Against seven measured couplings of Zn, Ga and O in crystalline oxides and hydroxides, r²SCAN's median miss was 20%, which misses our bar of 15%, LAK's 20% and HSE06's 18%. r²SCAN's were 20 to 26% too small at three Ga, 43% at the one Zn, and up to 17% too large at three O. With semicore potentials, which we tried afterwards, its median miss was 18%. We found none at In or H, or in a film. Sites with no such form, which can be most of them, give no value. Two sites that lead to one form count once, and a quantity is over those that have it in all its methods. The methods share their atoms, so they can agree on a difference that is only the sample's scatter."], "members": [{"member": "In:Ga:Zn = 1:0:0, cooled at 30 K/ps", "note": "Over 21 values, with a standard error of about 0.30. In 15, the form is shallow in r²SCAN, and may ionise in a larger cell. In 5, the form relaxes to another structure in HSE06. In 4, the form leaves a lasting rearrangement of the film.", "r²SCAN": 3.49, "LAK": 3.23, "HSE06": 3.69}, {"member": "In:Ga:Zn = 5:0:1, cooled at 30 K/ps", "note": "Over 21 values, with a standard error of about 0.33. In 2, the form relaxes to another structure in HSE06. In 12, the form is shallow in r²SCAN, and may ionise in a larger cell. In 2, the form leaves a lasting rearrangement of the film.", "r²SCAN": 2.98, "LAK": 2.79, "HSE06": 3.14}, {"member": "In:Ga:Zn = 2:0:1, cooled at 30 K/ps", "note": "Over 23 values, with a standard error of about 0.31. In 9, the form is shallow in r²SCAN, and may ionise in a larger cell. In 7, the form leaves a lasting rearrangement of the film. In 2, the form relaxes to another structure in HSE06.", "r²SCAN": 3.36, "LAK": 3.14, "HSE06": 3.53}, {"member": "In:Ga:Zn = 1:0:1, cooled at 10 K/ps", "note": "Over 25 values, with a standard error of about 0.17. In 6, the form is shallow in r²SCAN, and may ionise in a larger cell. In 2, the form leaves a lasting rearrangement of the film. In 1, the form relaxes to another structure in HSE06.", "r²SCAN": 2.51, "LAK": 2.35, "HSE06": 2.63}, {"member": "In:Ga:Zn = 1:0:2, cooled at 10 K/ps", "note": "Over 26 values, with a standard error of about 0.24. In 8, the form is shallow in r²SCAN, and may ionise in a larger cell. In 5, the form leaves a lasting rearrangement of the film. In 2, the form relaxes to another structure in HSE06. In 1, the form lies over another that a wider search found at its site.", "r²SCAN": 2.89, "LAK": 2.72, "HSE06": 3.03}, {"member": "In:Ga:Zn = 1:0:3, cooled at 30 K/ps", "note": "Over 27 values, with a standard error of about 0.15. In 15, the form is shallow in r²SCAN, and may ionise in a larger cell. In 1, the form relaxes to another structure in HSE06. In 7, the form leaves a lasting rearrangement of the film.", "r²SCAN": 2.58, "LAK": 2.44, "HSE06": 2.7}, {"member": "In:Ga:Zn = 1:0:5, cooled at 30 K/ps", "note": "Over 24 values, with a standard error of about 0.22. In 10, the form is shallow in r²SCAN, and may ionise in a larger cell. In 3, the form leaves a lasting rearrangement of the film.", "r²SCAN": 2.42, "LAK": 2.3, "HSE06": 2.51}], "agreement": {"margin": 0.46, "all methods": {"on_each_member's_sign": {"agree": 7, "disagree": 0}, "on_each_pair's_order": {"agree": 8, "disagree": 0, "too_close_to_tell": 13}}, "LAK against r²SCAN": {"on_each_member's_sign": {"agree": 7, "disagree": 0}, "on_each_pair's_order": {"agree": 8, "disagree": 0, "too_close_to_tell": 13}, "mean_difference": -0.18, "mean_absolute_difference_as_percent_of_the_mean_size": 6.2, "mean_absolute_difference_in_changes_between_members_as_percent_of_their_mean_size": 11.5}, "HSE06 against r²SCAN": {"on_each_member's_sign": {"agree": 7, "disagree": 0}, "on_each_pair's_order": {"agree": 12, "disagree": 0, "too_close_to_tell": 9}, "mean_difference": 0.143, "mean_absolute_difference_as_percent_of_the_mean_size": 4.9, "mean_absolute_difference_in_changes_between_members_as_percent_of_their_mean_size": 8.9}}}, {"quantity": "the mean over a film of the size of ⁶⁷Zn's C_Q at the most changed metal within 4 Å at charge +2, in MHz", "methods_and_checks": ["Plane-wave PAW DFT in VASP 6.6.1, with the potentials In_d, Ga_d_GW, Zn, O and H, at 450 eV, in a periodic amorphous cell of about 72 metal atoms, made self-consistent at the one k-point (¼, ¼, ¼). Each run begins with a rough one in PBEsol, which in a charged cell gives a BRMIX warning, as it starts from neutral atoms. Every run is a single point at a structure that r²SCAN relaxed in our DFT code, in a cell that a learned potential had quenched. A defect's structure is a minimum from a search about one site. It needn't be the lowest there, nor its charge the stable one. The cell has one defect for about 100 O, and a uniform background cancels any charge. Its O are matched to the perfect film's by the least movement, which also names any vacant site, and a distance from the defect is from the nearest of that site and its H. r²SCAN and LAK are meta-GGAs, and HSE06 is a screened hybrid. A quadrupole coupling, as NMR sees it, is C_Q = eQV_zz/h, where V_zz is the largest principal value in size of the electric field gradient at the nucleus, with the atoms at rest and no spin. η is that tensor's asymmetry, from 0 to 1, and near 1 the sign of C_Q means little. Q is 2.85783 for ²H, −25.58 for ¹⁷O, 772 for ¹¹⁵In, 107 for ⁷¹Ga and 122 for ⁶⁷Zn, in mb (Pyykkö, Mol. Phys. 116, 1328, 2018), the last good to 8%. The cores are frozen, so their polarisation is left out. The atoms described are any H, any hydroxyl's O, the nearest metal to any H on metal and, where electrons are trapped, the nearby metal or pair of metals whose spheres gain most s electrons in r²SCAN. Beside an H, those must also match the metals that hold the electrons in our DFT code. If that leaves no O or no metal, the most changed one is added, which is that within 4 Å whose 1s level the defect moves most, up or down. In, Ga and Zn count as bonded to O within 2.65, 2.35 and 2.5 Å, and to H within 2.45, 2.2 and 2.25, and H to O within 1.3. Against PySCF's r²SCAN with all electrons in 11 small molecules, the gradients at In, Ga and Zn were on average 10 to 12% too small with the usual potentials, and 2 to 4% with semicore ones, which free the next s and p shells. With either they were about 4% too small at O, and 3% too large at H. In four cells of amorphous InGaZnO₄, semicore potentials raised In's by 10%, Ga's by 9% and Zn's by 4%. No value here is corrected for that. In five defects' cells with the usual potentials, a cutoff of 600 eV or four k-points moved an element's in r²SCAN by under 1% on average. No larger cell was tried, and no second code has repeated a film. Against seven measured couplings of Zn, Ga and O in crystalline oxides and hydroxides, r²SCAN's median miss was 20%, which misses our bar of 15%, LAK's 20% and HSE06's 18%. r²SCAN's were 20 to 26% too small at three Ga, 43% at the one Zn, and up to 17% too large at three O. With semicore potentials, which we tried afterwards, its median miss was 18%. We found none at In or H, or in a film. Sites with no such form, which can be most of them, give no value. Two sites that lead to one form count once, and a quantity is over those that have it in all its methods. The methods share their atoms, so they can agree on a difference that is only the sample's scatter."], "members": [{"member": "In:Ga:Zn = 5:0:1, cooled at 30 K/ps", "note": "Over 6 values, with a standard error of about 4.2. In 1, the form lies over another that a wider search found at its site. In 1, the form leaves a lasting rearrangement of the film.", "r²SCAN": 37.0, "LAK": 37.7, "HSE06": 37.6}, {"member": "In:Ga:Zn = 2:0:1, cooled at 30 K/ps", "note": "Over 11 values, with a standard error of about 5.0. In 4, the form leaves a lasting rearrangement of the film. In 6, the form lies over another that a wider search found at its site.", "r²SCAN": 37.1, "LAK": 37.7, "HSE06": 37.8}, {"member": "In:Ga:Zn = 1:0:1, cooled at 10 K/ps", "note": "Over 17 values, with a standard error of about 3.8. In 6, the form leaves a lasting rearrangement of the film. In 1, the form lies over another that a wider search found at its site.", "r²SCAN": 39.3, "LAK": 40.0, "HSE06": 40.0}, {"member": "In:Ga:Zn = 1:0:2, cooled at 10 K/ps", "note": "Over 22 values, with a standard error of about 2.7. In 10, the form leaves a lasting rearrangement of the film. In 4, the form lies over another that a wider search found at its site.", "r²SCAN": 44.8, "LAK": 45.6, "HSE06": 45.6}, {"member": "In:Ga:Zn = 1:0:3, cooled at 30 K/ps", "note": "Over 31 values, with a standard error of about 2.9. In 9, the form leaves a lasting rearrangement of the film. In 8, the form lies over another that a wider search found at its site.", "r²SCAN": 41.5, "LAK": 42.2, "HSE06": 42.2}, {"member": "In:Ga:Zn = 1:0:5, cooled at 30 K/ps", "note": "Over 24 values, with a standard error of about 3.0. In 8, the form leaves a lasting rearrangement of the film. In 2, the form lies over another that a wider search found at its site. In 1, the form relaxes to another structure in HSE06.", "r²SCAN": 43.9, "LAK": 44.7, "HSE06": 44.7}], "agreement": {"margin": 7.1, "all methods": {"on_each_member's_sign": {"agree": 6, "disagree": 0}, "on_each_pair's_order": {"agree": 2, "disagree": 0, "too_close_to_tell": 13}}, "LAK against r²SCAN": {"on_each_member's_sign": {"agree": 6, "disagree": 0}, "on_each_pair's_order": {"agree": 2, "disagree": 0, "too_close_to_tell": 13}, "mean_difference": 0.717, "mean_absolute_difference_as_percent_of_the_mean_size": 1.8, "mean_absolute_difference_in_changes_between_members_as_percent_of_their_mean_size": null}, "HSE06 against r²SCAN": {"on_each_member's_sign": {"agree": 6, "disagree": 0}, "on_each_pair's_order": {"agree": 2, "disagree": 0, "too_close_to_tell": 13}, "mean_difference": 0.717, "mean_absolute_difference_as_percent_of_the_mean_size": 1.8, "mean_absolute_difference_in_changes_between_members_as_percent_of_their_mean_size": null}}}, {"quantity": "the mean over a film of the size of ⁶⁷Zn's C_Q at a metal with a share of the trapped electrons at charge 0, in MHz", "methods_and_checks": ["Plane-wave PAW DFT in VASP 6.6.1, with the potentials In_d, Ga_d_GW, Zn, O and H, at 450 eV, in a periodic amorphous cell of about 72 metal atoms, made self-consistent at the one k-point (¼, ¼, ¼). Each run begins with a rough one in PBEsol, which in a charged cell gives a BRMIX warning, as it starts from neutral atoms. Every run is a single point at a structure that r²SCAN relaxed in our DFT code, in a cell that a learned potential had quenched. A defect's structure is a minimum from a search about one site. It needn't be the lowest there, nor its charge the stable one. The cell has one defect for about 100 O, and a uniform background cancels any charge. Its O are matched to the perfect film's by the least movement, which also names any vacant site, and a distance from the defect is from the nearest of that site and its H. r²SCAN and LAK are meta-GGAs, and HSE06 is a screened hybrid. A quadrupole coupling, as NMR sees it, is C_Q = eQV_zz/h, where V_zz is the largest principal value in size of the electric field gradient at the nucleus, with the atoms at rest and no spin. η is that tensor's asymmetry, from 0 to 1, and near 1 the sign of C_Q means little. Q is 2.85783 for ²H, −25.58 for ¹⁷O, 772 for ¹¹⁵In, 107 for ⁷¹Ga and 122 for ⁶⁷Zn, in mb (Pyykkö, Mol. Phys. 116, 1328, 2018), the last good to 8%. The cores are frozen, so their polarisation is left out. The atoms described are any H, any hydroxyl's O, the nearest metal to any H on metal and, where electrons are trapped, the nearby metal or pair of metals whose spheres gain most s electrons in r²SCAN. Beside an H, those must also match the metals that hold the electrons in our DFT code. If that leaves no O or no metal, the most changed one is added, which is that within 4 Å whose 1s level the defect moves most, up or down. In, Ga and Zn count as bonded to O within 2.65, 2.35 and 2.5 Å, and to H within 2.45, 2.2 and 2.25, and H to O within 1.3. Against PySCF's r²SCAN with all electrons in 11 small molecules, the gradients at In, Ga and Zn were on average 10 to 12% too small with the usual potentials, and 2 to 4% with semicore ones, which free the next s and p shells. With either they were about 4% too small at O, and 3% too large at H. In four cells of amorphous InGaZnO₄, semicore potentials raised In's by 10%, Ga's by 9% and Zn's by 4%. No value here is corrected for that. In five defects' cells with the usual potentials, a cutoff of 600 eV or four k-points moved an element's in r²SCAN by under 1% on average. No larger cell was tried, and no second code has repeated a film. Against seven measured couplings of Zn, Ga and O in crystalline oxides and hydroxides, r²SCAN's median miss was 20%, which misses our bar of 15%, LAK's 20% and HSE06's 18%. r²SCAN's were 20 to 26% too small at three Ga, 43% at the one Zn, and up to 17% too large at three O. With semicore potentials, which we tried afterwards, its median miss was 18%. We found none at In or H, or in a film. Sites with no such form, which can be most of them, give no value. Two sites that lead to one form count once, and a quantity is over those that have it in all its methods. The methods share their atoms, so they can agree on a difference that is only the sample's scatter."], "members": [{"member": "In:Ga:Zn = 1:0:1, cooled at 10 K/ps", "note": "Over 8 values, with a standard error of about 4.1. In 2, the form is shallow in r²SCAN, and may ionise in a larger cell. In 2, the form leaves a lasting rearrangement of the film.", "r²SCAN": 20.4, "LAK": 21.0, "HSE06": 21.1}, {"member": "In:Ga:Zn = 1:0:2, cooled at 10 K/ps", "note": "Over 20 values, with a standard error of about 2.5. In 7, the form is shallow in r²SCAN, and may ionise in a larger cell. In 1, the form relaxes to another structure in HSE06. In 3, the form leaves a lasting rearrangement of the film.", "r²SCAN": 20.7, "LAK": 21.1, "HSE06": 21.3}, {"member": "In:Ga:Zn = 1:0:3, cooled at 30 K/ps", "note": "Over 14 values, with a standard error of about 3.2. In 2, the form relaxes to another structure in HSE06. In 3, the form leaves a lasting rearrangement of the film. In 4, the form is shallow in r²SCAN, and may ionise in a larger cell.", "r²SCAN": 20.4, "LAK": 21.1, "HSE06": 21.2}, {"member": "In:Ga:Zn = 1:0:5, cooled at 30 K/ps", "note": "Over 28 values, with a standard error of about 2.0. In 11, the form is shallow in r²SCAN, and may ionise in a larger cell. In 2, the form leaves a lasting rearrangement of the film."}]}]}